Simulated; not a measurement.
{"formula": "CsRb2Sb2Br9", "space_group": "P-3m1", "property": "Mössbauer parameters", "of": {"nucleus": "121Sb"}, "method": {"name": "r²SCAN+rVV10", "program": "dft", "known_error": "In our tests its isomer shifts missed 16 measured ones by 0.5 mm/s on average, and its quadrupole couplings missed 83 measured ones of various elements, three of them Sb's, by 10% in the median."}, "notes": ["The parameters are for atoms at rest. Velocities are for the γ ray of 37.13 keV. The coupling is eQVzz, for the ground level's tabulated quadrupole moment Q of −543 mb (Stone, IAEA, INDC(NDS)-0833, 2021).", "The isomer shift is against InSb, from the density at the nucleus by a straight line that is fitted to the measured shifts of 16 sites. In our tests that line put InSb itself at +0.47 mm/s, and not at zero. How well it ranks similar crystals hasn't been tested.", "Spin–orbit coupling is left out, which can move the gradients at and beside Sb. In our tests it moved some heavy elements' by next to nothing, and Bi's in Bi₂Se₃ by over half.", "The remaining notes are on the crystal's structure and ground state.", "The gap of a halide in r²SCAN+rVV10 is typically 25 to 35% too narrow, by our tests.", "With spin–orbit coupling a gap in r²SCAN+rVV10 is usually too narrow, so it needn't be nearer the real one than the gap without."], "structure": {"cell": {"a": 7.782, "c": 9.584}, "sites": [["Cs", "1a", 0, 0, 0], ["Rb", "2d", "1/3", "2/3", 0.333], ["Sb", "2d", "1/3", "2/3", 0.8072], ["Br", "3e", 0.5, 0, 0], ["Br", "6i", 0.1673, 0.8327, 0.6568]], "relaxed_in": "r²SCAN+rVV10", "starting_structure": "a calculated one, made by putting other elements into a structure from the Materials Project or the Crystallography Open Database and relaxing it with the learned potential PET-OMat"}, "values": {"sites": {"Sb": {"isomer_shift_mm_per_s": -8.66, "quadrupole_coupling_mm_per_s": 1.75, "Vzz_1e21_V_per_m2": -3.99, "asymmetry": 0, "Vzz_axis": "along c"}}}, "ground_state": {"method": "r²SCAN+rVV10", "program": "dft", "energy_above_hull_meV_per_atom": 9, "magnetic_order": "none"}, "notes_on_the_results": {"notes": ["By Löwdin's projections, Sb's valence shell holds 1.93 s and 2.19 p electrons, of which the p orbital along the axis of Vzz holds 0.76 electrons, and the two across it 0.72 each on average. These counts move charge from anions to cations, so they compare only between sites with like neighbours, and to about 0.03 electron. In our tests an imbalance of under 0.2 electron followed the gradient poorly. In a few test crystals an s electron was worth about −19 mm/s of shift, and a p electron +1."]}, "run_times": {"this_property": ["r²SCAN+rVV10 single point with electric field gradients (14 atoms, 100 k-points): 30 s on 4 vCPUs (Intel Xeon).", "r²SCAN+rVV10 single point (14 atoms, 100 k-points): 38 s on 4 vCPUs (Intel Xeon).", "Together these used 4.5 vCPU-minutes."]}}